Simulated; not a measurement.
{"formula": "CaPdPt2O6", "space_group": "Cmmm", "property": "spin–orbit splittings at the band edges", "method": {"name": "r²SCAN with spin–orbit coupling", "program": "dft", "known_error": "In our tests on 11 semiconductors with no atom heavier than tellurium, r²SCAN's split-off energies were typically 5% under the measured ones (in Carrier and Wei, arXiv:cond-mat/0403409), while its gaps are usually too narrow, and its spin splittings have had only one test against measurement (Sakano et al., arXiv:1205.3005)."}, "notes": ["The bands, and so the gap, were made self-consistent with spin–orbit coupling, with no atom moved.", "The crystal has an inversion, which with time reversal keeps every level twofold, so no band's spins are split.", "Coordinates of k are in the reciprocal axes of the conventional cell."], "caution": "The crystal's structure or ground state is in some doubt; see the notes after the results.", "structure": {"cell": {"a": 7.23, "b": 10.198, "c": 3.206}, "sites": [["Ca", "2a", 0, 0, 0], ["Pd", "2b", 0.5, 0, 0], ["Pt", "4f", 0.25, 0.25, 0.5], ["O", "4j", 0, 0.1631, 0.5], ["O", "8p", 0.2064, 0.3695, 0]], "relaxed_in": "r²SCAN", "starting_structure": "a guess, made by putting other elements into another crystal's structure, and relaxing or resizing it with learned potentials"}, "values": {"r²SCAN_gap_without_the_coupling_eV": 0.65, "r²SCAN_gap_with_the_coupling_eV": 0.66, "valence_top_at": "zone-boundary point k = (0, 1, 0.5)", "conduction_bottom_at": "zone-boundary point k = (0, 1, 0.5)", "valence_spin_splitting_meV": 0, "valence_spin_splitting_coefficient_α_eV_Å": 0, "conduction_spin_splitting_meV": 0, "conduction_spin_splitting_coefficient_α_eV_Å": 0}, "ground_state": {"method": "r²SCAN", "program": "dft", "energy_above_hull_meV_per_atom": 0, "magnetic_order": "none"}, "notes_on_the_results": {"notes": ["Without the coupling, neither edge is a threefold level that lies clear of the other bands, so no split-off energy is given.", "The remaining notes are on the crystal's structure and ground state.", "In our tests on compounds of Rh, Ir, Pd, Pt or Au with oxygen or a halogen, so narrow a gap in r²SCAN was typically 45 to 65% narrower than HSE06's, which may itself be too wide."]}, "run_times": {"this_property": ["r²SCAN+SOC single point with band energies (10 atoms, 144 k-points, with a search for the band edges over many further k-points): 9 s on 16 vCPUs (AMD EPYC)."]}}